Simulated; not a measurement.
{"film": "NiSi2", "face": "NiSi₂(111)", "precursor": "Ni(CO)4", "co_reactants": ["SiH4", "H2"], "about": "A calculated cycle of thermal atomic layer deposition (ALD), in growth on one face of the film itself, so it says nothing of nucleation on another material. Its values are calculated, and use a measurement only where they say so. The precursor and the process may never have been tried, and volatility wasn't calculated. * marks an adsorbed species, (g) a gas and (s) a solid. Formulas show which atoms are joined, and no multiple bonds.", "caveat": "In rev-vdW-DF2's tests of this slab with Cl, CO and an adatom, a finer k-mesh than the energies' moved an energy of adsorption by up to 0.02 eV (2.5%), a wider cell (where the site was the same) by 0.009 eV (1.1%), and more held layers by 0.01 eV (1.2%), where the percentages are of those energies' mean size.", "series": ["Thermal ALD on NiSi₂(111) with SiH4 and then H2, in which the metal's precursor changes", "Thermal ALD on NiSi₂(111) from Ni(CO)4, in which the co-reactant changes", "Thermal ALD from Ni(CO)4 and SiH4 and then H2, in which the film or its face changes"], "conditions": "Ni(CO)4 at 10 Pa for 2 s, then SiH4 at 100 Pa for 10 s, then H2 at 100 Pa for 10 s, each followed by 5 s in vacuum.", "method": {"slab": "The slab was cut from the crystal at rev-vdW-DF2's lattice (a = 5.437 Å), and is 10.9 Å thick, with its lowest 50% of atoms held and Si outermost. In rev-vdW-DF2 it had the lowest surface energy of 18 endings of 9 low-index faces that aren't polar, each in its smallest cell, at chemical potentials midway between those of the film's equilibria with its two neighbouring solids.", "dft": "Plane-wave PAW DFT in our DFT code. Each adsorbed fragment and each step was calculated alone on a slab about 11 to 14 Å wide. Learned potentials proposed poses and paths, and rev-vdW-DF2 gave the structures and the adsorbates' harmonic vibrations. r²SCAN+rVV10, optB88-vdW and RPBE are single points on those. optB88-vdW is close kin to rev-vdW-DF2, so their agreement shows little. RPBE has no dispersion, and can leave a molecule unbound on those structures, which acts as a false barrier to its landing, so its kinetics means little for bulky precursors.", "network": "The steps were listed by rule: the loss of each ligand, the scissions of small fragments, chosen transfers of H and of ligands, and the ways to volatile products. A step outside that list may be faster. A metal complex or silane that any of our cycles doses is taken only in the pose in which it lands, even where a step makes it on the face. Some have a form that is lower by 0.2 to about 2 eV, so such a step can be far too slow. No step here joins C* to C2*, which can matter. ", "rates": "Harmonic transition-state theory, on the adsorbates' own modes less a saddle's lowest, with those under 50 cm⁻¹ raised to that, and ideal gases with their full entropy. There's no tunnelling, and equivalent paths count once. Diffusion and a molecule's landing in its adsorbed state are assumed to have no barrier. An atom joins or leaves a solid, with no barrier, as a bare adatom. On a flat face a lone one usually lies well above the solid, so the last ligand may leave more easily at a real step or island. A metal atom can also do so with one of the face's O, as at a kink, and in a further run with one halogen. Either can give etching, which may or may not be real. Where DFT's layers of a compound film's own elements, or of Al or Zn, gather into islands, atoms also pass straight between those and the solids, which can speed etching as well as growth, though a step's values are a lone adatom's. Other atoms first have to leave theirs.", "simulation": "Our own mean-field rate equations, with 15 sites a nm² and nothing fitted to measurements, ran from the clean face for up to 100 cycles. Residues can go on building up for thousands, so even a growth that isn't marked as still changing may later fall, or stop. By-products never return, one with a metal, Si or B but no C or H leaves no faster than its vapour pressure in that functional allows (where it isn't also a reactant, and the calculated solids and 100 Pa of O2 can make it up; RPBE's is often many powers of ten above the others', and can give false etching), and the face keeps its structure. In a cycle, residues stay on top and block the face, and a solid that their chemical potentials favour is only noted. The precursor was also run by itself, on the steps that all its cycles on this face share, and once more with its metal's carbides, nitrides, oxides and phosphides free to grow and one atomic layer of the film within reach. Any carbon of its own can also become graphite, with no barrier, in a third such run, and in no other. In those three its own O, and its N except on a nitride, are crowded as its other fragments are. No other solid has a surface of its own, so the model can miss the growth of an oxide that ends a real window. The cycles ended sooner only where they repeated exactly, or were very slow to integrate. Any others are marked as still changing if their deposit varied by over 5% plus 0.005 atoms a nm² in the last 30, unless they swing. A swing's mean can depend on the time steps. The metal and each calculated compound of the film's two elements can grow, with no barrier to nucleation or to mixing, though a bare metal atom reaches a compound only through its pure solid, and one atomic layer of the earlier film can react in each cycle, or in the whole of a reactant's run by itself. Many windows rest on that depth. Si or B that nothing takes up stays adsorbed, so its dose limits itself by assumption. Bare foreign adatoms that are under 1e-20 a site name no solid, unless the face also holds islands of them, or bare carbon chains.", "crowding": "A fragment's binding weakens as in DFT's layers of it, or of one with the same two or more atoms other than H, and steeply beyond the densest, which a small cell can make too sharp for a large ligand. Any other, and NH3, is raised by the layer's spreading pressure times its van der Waals footprint, and if it's volatile by at most its binding. Any attraction in DFT's layers is left out, unless single atoms gather into islands. A gas with a calculated vapour pressure counts as volatile above 1e-4 Pa, a sharp switch that can itself start or stop the growth. Only this cycle's own layers lend their curves, so another cycle on this face may crowd the same fragment differently. A molecule that may lie on top of the layer takes almost no room, so one that evaporates slowly can pile up past a layer. A metal complex's saddle is raised as its reactants are, and any other by the mean of its two sides. There are no hydrogen bonds between unlike species, so NH3 and H2O are hindered too much. In 5678 of our rev-vdW-DF2 calculations of a fragment or a saddle in a layer of another, made after this rule was chosen, the mean rise was 0.52 eV, and 0.80 eV by this rule, whose mean error was 0.50 eV (77% of the rises' mean size). 40% of those layers were of O, CO, Cl or F, and 75% on pure metals. A full layer can jam, since a step's products need their whole size in it, which can give a false lack of growth. Growth can be very sensitive to those sizes: making one residue 7% smaller cut one cycle's a hundredfold, and giving fragments that differ only in H their own sizes, in place of one, moved some onsets by over 200 K, in several functionals alike. The model also assumes that H crowds only H, that bare metal atoms crowd only each other, that a co-reactant's own O, N, halogen, Si, B, Al or Zn species crowd only each other (but for O beside a halide or oxide precursor), and that all the rest crowd each other. In DFT's layers those groups do crowd each other. The assumption stands in for a real layer's defects and for reactions on top of it, so the groups' amounts can add up to more than a real face holds. One further run has a single group."}, "checks_against_measurements": ["This model missed our pass mark against published processes (70% of each outcome right, and temperatures within 50 K, better than guessing their median and 75% in order). So did an earlier version, whose cases guided its changes. It ran at its own doses, on flat faces, and is fitted to no case, but wasn't built blind to any. Growth counted, self-limited or not, at any temperature that the paper tried, unless one foreign solid stayed favoured. The figures are rev-vdW-DF2's. Its new cases are too few for a pass. Of 6 processes that grew the metal, it grew it in 3, but all of those are just old cases with one more dose. In 6 that grew an oxide or a nitride, it grew no metal, but nothing else either. For 7 precursors, its temperatures of decomposition were a mean 219 K from the published ones (42% of the absolute temperature; +162 K with its sign), or 120 K (23%; +40 K) if their carbon can become graphite, against 85 K for guessing their median. Many of the published ones are only upper bounds, and one is disputed. On the old cases, which are no test of the changes, it grew the metal in 19 of the 24 that did (RPBE in 4, and rev-vdW-DF2 in 2 if every adsorbate crowds every other), and wrongly in 3 of the 11 that didn't. It was off by 78 K (16%; +58 K) in 18 lowest reported temperatures of growth, against 47 K for guessing, and by 267 K (50%; +255 K) in 8 of decomposition, or 126 K (24%; +37 K) with graphite, against 86 K. Temperatures outside 50 to 650 °C count as those ends, and without graphite 9 of the 15 precursors didn't decompose below 650 °C. Most of the processes that grew the metal burn the ligands of Ru, Rh or Ir, and none confirms the model's growth from a chloride, or of a silicide or an aluminide.", "Against the tabulated enthalpies of 26 whole reactions of 12 precursors (halides, carbonyls and RuO₄), for each molecule of precursor, the mean absolute error was 1.57 eV (47% of the mean size) in rev-vdW-DF2, 1.59 (47%) in r²SCAN+rVV10, 1.94 (57%) in optB88-vdW and 1.76 (52%) in RPBE. Every one was too far uphill in every method, so the methods' spread doesn't show this error. VASP repeated three of them in all but RPBE, and was a further 0.05 to 0.36 eV uphill (2% to 13% of the error). In rev-vdW-DF2, 93 differences between them of over 0.3 eV (5.1 on average) were 15% off, and 95% had the right sign. So rev-vdW-DF2 missed our pass mark (0.5 eV and 15%). For 3 that burn two precursors' ligands, the mean absolute error was 5.53 eV (8.9% of the mean size) in rev-vdW-DF2, 4.46 (7.1%) in r²SCAN+rVV10, 5.67 (9.1%) in optB88-vdW and 4.88 (7.8%) in RPBE. So rev-vdW-DF2 missed our pass mark (the same).", "Against 15 barriers of small molecules on Ru, Rh, Ir and NiAl, derived from measurements (three are those of functionals that match molecular beams, one of them RPBE), the mean absolute error was 0.41 eV (46% of the mean size) in rev-vdW-DF2, 0.50 (55%) in r²SCAN+rVV10, 0.35 (39%) in optB88-vdW and 0.16 (18%) in RPBE. On average rev-vdW-DF2 put the 7 from the gas 0.56 eV (77%) too low, the 5 splittings on the surface 0.29 eV (31%) too low and the 3 recombinations 0.28 eV (22%) too high. In rev-vdW-DF2, 29 differences between them of over 0.2 eV (0.87 on average) were 58% off, and 86% had the right sign. So rev-vdW-DF2 missed our pass mark (0.2 eV and 25%, with differences under 50% off and 85% right in sign). RPBE met it. Trends between faces are barely tested. No measured case had a halogen, a precursor or a large ligand, or was on Mo or a silicide.", "Against 9 binding energies of H, O and small molecules on Ru, Rh and Ir, derived from measurements, the mean absolute error was 0.33 eV (29% of the mean size) in rev-vdW-DF2, 0.49 (43%) in r²SCAN+rVV10, 0.33 (29%) in optB88-vdW and 0.29 (25%) in RPBE. In rev-vdW-DF2, all of them were too strong. RPBE's error is mostly that of NH₃ and two alkanes, which it binds too weakly or not at all. In rev-vdW-DF2, 7 differences between them of over 0.2 eV (0.61 on average) were 25% off, and 100% had the right sign. So rev-vdW-DF2 missed our pass mark (0.2 eV and 25%, with differences under 50% off and 85% right in sign). Trends between faces are barely tested. No measured case had a halogen, a precursor or a large ligand, or was on Mo or a compound."], "this_network": {"fragments": 41, "steps": {"with a saddle": 57, "with no saddle on their lowest proposed path": 2, "dropped, since a fragment of theirs falls apart by itself": 1}, "layers": 14}, "how_steps_are_given": "Each functional's list is the reaction energy and the barrier (electronic, in eV), and log10 of the rate constant per second at 200, 300 and 400 °C. All are for the bare face, and count from reactants that lie apart, so crowding changes them. A rate is the constant times each reactant's coverage, and a landing's is for one site at its dose's pressure. The bonds and the prefactor are rev-vdW-DF2's, and the prefactor goes with the electronic barrier at 300 °C. The lists of fastest steps rank only scissions, chosen transfers and desorption, and not additions or most other reverse steps, which may be faster.", "cycle": {"simulation": "rev-vdW-DF2's at 250 °C", "outcome": "self-limited growth, off the film's composition", "its last cycle's balance for each Ni atom, to two figures, without traces but with side reactions, which an endless supply of gas can make huge": "Ni(CO)4(g) + 0.53 SiH4(g) → 0.027 Ni3Si2(s) + 0.44 Ni2Si(s) + 0.033 NiSi(s) + 4 CO(g) + 1.1 H2(g)", "route": "One closed route along that cycle's net flows, for one unit of Ni2Si. Others run beside it, so its net reaction needn't be the balance. On balance this route takes up no H2.", "net": {"reaction": "2 Ni(CO)4(g) + SiH4(g) → Ni2Si(s) + 8 CO(g) + 2 H2(g)", "electronic energy, and free energy at 200, 300 and 400 °C with each gas at 1 bar, in eV": {"rev-vdW-DF2": [3.87, -0.97, -1.89, -2.8], "r²SCAN+rVV10": [4.14, -0.7, -1.62, -2.53], "optB88-vdW": [3.92, -0.92, -1.84, -2.75], "RPBE": [3.75, -1.09, -2.01, -2.92]}, "agreement": "The functionals agree on the sign at 300 °C, where they differ by up to 0.39 eV, or 21% of its mean size.", "by_other_methods": {"about": "Enthalpy at 298 K, partly from measurement. The gases and the solid's free atoms are in each method, in Gaussians, with rev-vdW-DF2's vibrations. The atoms condense by their elements' measured enthalpies of sublimation (CRC Handbook, 2000), and a compound forms from its elements in rev-vdW-DF2. It has no spin–orbit coupling, whose lowering of a heavy atom would put deposition further downhill. No rate or simulation uses it. Against the tabulated enthalpies of 12 reductions of gaseous halides and oxides by H₂, the mean absolute error was 0.46 eV (20% of the mean size) in ωB97M-V, 0.55 (23%) in ωB97M(2) and 0.35 (15%) in CCSD(T). So ωB97M-V missed our pass mark (0.5 eV and 15%). On the 26 reactions by which the slabs' methods were checked, the mean absolute error was 0.72 eV (21% of the mean size) in ωB97M-V, 0.85 (25%) in ωB97M(2) and 0.32 (9.4%) in CCSD(T). On the 3 that burn ligands, the mean absolute error was 1.68 eV (2.7% of the mean size) in ωB97M-V, 1.68 (2.7%) in ωB97M(2) and 0.32 (2.1%) in CCSD(T) (on the 1 that gave a value). No scored case had Rh or Ir. The double hybrid ωB97M(2) can break down on Ni and Co complexes: it gives 4.0 eV for Ni(CO)4 → Ni + 4 CO, over twice CCSD(T)'s 1.9. No scored case had Co.", "enthalpy_at_25_°C_eV": {"CCSD(T)": 1.79, "ωB97M-V": -0.29, "ωB97M(2)": 6.21}}}, "doses": [{"dose": "Ni(CO)4", "sum": "1/2 Ni3Si2(s) + 2 Ni(CO)4(g) → Ni2Si(s) + 3/2 Ni* + 8 CO(g)", "steps": [{"step": "Ni(CO)4(g) → Ni(CO)4*", "times": "2", "rev-vdW-DF2": [-0.37, 0.0, 3.8, 3.6, 3.4], "r²SCAN+rVV10": [-0.43, 0.0, 3.8, 3.7, 3.7], "optB88-vdW": [-0.5, 0.0, 3.8, 3.7, 3.7], "RPBE": [0.2, 0.2, -2.0, -1.4, -0.9]}, {"step": "Ni(CO)4* → Ni(CO)3* + CO*", "times": "2", "rev-vdW-DF2": [-0.16, 0.44, 7.4, 8.1, 8.7], "r²SCAN+rVV10": [-0.22, 0.42, 7.6, 8.3, 8.8], "optB88-vdW": [-0.1, 0.51, 6.7, 7.5, 8.1], "RPBE": [0.28, 0.98, 1.6, 3.4, 4.6], "bonds_at_the_saddle": "Ni–C 2.29 Å", "log10_prefactor": 12.0}, {"step": "Ni(CO)3* → Ni(CO)2* + CO*", "times": "2", "rev-vdW-DF2": [0.33, 0.33, 9.5, 10.0, 10.3], "r²SCAN+rVV10": [0.37, 0.37, 8.7, 9.3, 9.8], "optB88-vdW": [0.31, 0.31, 9.7, 10.2, 10.5], "RPBE": [0.21, 0.24, 9.9, 10.3, 10.6], "bonds_at_the_saddle": "Ni–C 2.64 Å", "log10_prefactor": 12.9}, {"step": "Ni(CO)2* → Ni(CO)* + CO*", "times": "2", "rev-vdW-DF2": [0.45, 0.72, 4.9, 6.2, 7.1], "r²SCAN+rVV10": [0.37, 0.67, 5.4, 6.6, 7.4], "optB88-vdW": [0.51, 0.79, 4.1, 5.5, 6.5], "RPBE": [0.41, 0.74, 4.5, 5.9, 6.9], "bonds_at_the_saddle": "Ni–C 2.32 Å", "log10_prefactor": 12.5}, {"step": "Ni(CO)* → Ni* + CO*", "times": "2", "note": "Its lowest proposed path had no saddle. Any further barrier is the height of a pose on that path over the lowest one.", "rev-vdW-DF2": [1.27, 1.35, -1.1, 1.5, 3.3], "r²SCAN+rVV10": [1.35, 1.49, -2.6, 0.3, 2.3], "optB88-vdW": [1.24, 1.3, -0.6, 1.9, 3.6], "RPBE": [1.28, 1.38, -1.4, 1.2, 3.1], "log10_prefactor": 13.3}, {"step": "2 Ni3Si2(s) → 3 Ni2Si(s) + Si*", "times": "1/4", "reaction_energy_eV": {"rev-vdW-DF2": 0.36, "r²SCAN+rVV10": 0.49, "optB88-vdW": 0.22, "RPBE": 0.26}}, {"step": "CO* → CO(g)", "times": "8", "rev-vdW-DF2": [0.26, 0.26, 13.0, 13.1, 13.1], "r²SCAN+rVV10": [0.31, 0.31, 12.6, 13.0, 13.1], "optB88-vdW": [0.27, 0.27, 13.0, 13.1, 13.1], "RPBE": [-0.03, 0.0, 13.0, 13.1, 13.1], "log10_prefactor": 15.4}, {"step": "Ni* → Ni(s)", "times": "1/2", "reaction_energy_eV": {"rev-vdW-DF2": 0.28, "r²SCAN+rVV10": 0.28, "optB88-vdW": 0.23, "RPBE": 0.4}}, {"step": "1/2 Ni(s) + Si* → 1/2 NiSi2(s)", "reaction_energy_eV": {"rev-vdW-DF2": -0.59, "r²SCAN+rVV10": -0.73, "optB88-vdW": -0.47, "RPBE": -0.49}}, {"step": "2/3 NiSi2(s) → 1/3 Ni2Si(s) + Si*", "times": "3/4", "reaction_energy_eV": {"rev-vdW-DF2": 0.22, "r²SCAN+rVV10": 0.38, "optB88-vdW": 0.13, "RPBE": 0.14}}]}, {"dose": "SiH4", "sum": "3/2 Ni* + SiH4(g) → 1/2 Ni3Si2(s) + 2 H2(g)", "steps": [{"step": "SiH4(g) → SiH4*", "rev-vdW-DF2": [-0.21, 0.0, 5.2, 5.1, 5.1], "r²SCAN+rVV10": [-0.2, 0.0, 5.2, 5.1, 5.1], "optB88-vdW": [-0.26, 0.0, 5.2, 5.1, 5.1], "RPBE": [0.09, 0.09, 3.0, 3.4, 3.7]}, {"step": "SiH4* → SiH3* + H*", "rev-vdW-DF2": [-0.73, 0.81, 3.7, 5.1, 6.1], "r²SCAN+rVV10": [-0.96, 0.76, 4.3, 5.5, 6.5], "optB88-vdW": [-0.71, 0.89, 2.9, 4.5, 5.5], "RPBE": [-0.6, 0.96, 2.2, 3.8, 5.0], "bonds_at_the_saddle": "Si–H 1.74 Å", "log10_prefactor": 12.3}, {"step": "SiH3* → SiH2* + H*", "rev-vdW-DF2": [0.04, 0.74, 4.7, 6.0, 6.9], "r²SCAN+rVV10": [-0.04, 0.82, 3.8, 5.2, 6.3], "optB88-vdW": [0.12, 0.84, 3.6, 5.1, 6.1], "RPBE": [0.11, 0.83, 3.7, 5.1, 6.2], "bonds_at_the_saddle": "Si–H 1.59 Å", "log10_prefactor": 12.5}, {"step": "SiH2* → SiH* + H*", "rev-vdW-DF2": [-0.1, 0.39, 9.5, 10.1, 10.5], "r²SCAN+rVV10": [-0.14, 0.42, 9.1, 9.8, 10.3], "optB88-vdW": [-0.12, 0.42, 9.2, 9.9, 10.3], "RPBE": [-0.13, 0.37, 9.7, 10.3, 10.7], "bonds_at_the_saddle": "Si–H 1.98 Å", "log10_prefactor": 13.5}, {"step": "SiH* → Si* + H*", "note": "Its lowest proposed path only rose, with no saddle, so the barrier is a lower bound for that path.", "rev-vdW-DF2": [-0.28, 0.14, 11.8, 12.0, 12.2], "r²SCAN+rVV10": [-0.3, 0.19, 11.3, 11.6, 11.8], "optB88-vdW": [-0.32, 0.14, 11.8, 12.0, 12.2], "RPBE": [-0.33, 0.14, 11.8, 12.0, 12.1], "log10_prefactor": 13.2}, {"step": "2 H* → H2*", "times": "2", "rev-vdW-DF2": [0.52, 1.32, 0.0, 2.3, 3.9], "r²SCAN+rVV10": [0.79, 1.58, -2.8, 0.0, 1.9], "optB88-vdW": [0.54, 1.36, -0.5, 1.9, 3.5], "RPBE": [0.45, 1.36, -0.5, 1.9, 3.5], "bonds_at_the_saddle": "H–H 1.08 Å", "log10_prefactor": 13.9}, {"step": "H2* → H2(g)", "times": "2", "rev-vdW-DF2": [0.05, 0.05, 11.3, 11.2, 11.1], "r²SCAN+rVV10": [0.04, 0.04, 11.4, 11.3, 11.2], "optB88-vdW": [0.06, 0.06, 11.1, 11.1, 11.0], "RPBE": [-0.02, 0.0, 12.0, 11.8, 11.6], "log10_prefactor": 11.6}, {"step": "Ni* → Ni(s)", "times": "3/2", "values": "as above"}, {"step": "1/2 Ni(s) + Si* → 1/2 NiSi2(s)", "times": "3", "values": "as above"}, {"step": "3/4 NiSi2(s) → 1/4 Ni3Si2(s) + Si*", "times": "2", "reaction_energy_eV": {"rev-vdW-DF2": 0.2, "r²SCAN+rVV10": 0.36, "optB88-vdW": 0.12, "RPBE": 0.12}}]}]}, "competing_reactions": {"fastest_steps_of_each_reactant_and_ligand": {"Ni(CO)4*": [{"step": "Ni(CO)4* → Ni(CO)4(g)", "rev-vdW-DF2": [0.37, 0.37, 12.7, 13.1, 13.1], "r²SCAN+rVV10": [0.43, 0.43, 12.1, 12.7, 13.1], "optB88-vdW": [0.5, 0.5, 11.4, 12.1, 12.6], "RPBE": [-0.2, 0.0, 13.0, 13.1, 13.1], "log10_prefactor": 16.4}, {"step": "Ni(CO)4* → Ni(CO)3* + CO*", "values": "as above"}], "SiH4*": [{"step": "SiH4* → SiH4(g)", "rev-vdW-DF2": [0.21, 0.21, 12.0, 12.1, 12.2], "r²SCAN+rVV10": [0.2, 0.2, 12.0, 12.2, 12.3], "optB88-vdW": [0.26, 0.26, 11.4, 11.7, 11.9], "RPBE": [-0.09, 0.0, 13.0, 13.1, 13.1], "log10_prefactor": 14.0}, {"step": "SiH4* → SiH3* + H*", "values": "as above"}], "H2*": [{"step": "H2* → H2(g)", "values": "as above"}, {"step": "H2* → 2 H*", "rev-vdW-DF2": [-0.52, 0.8, 1.8, 3.0, 3.9], "r²SCAN+rVV10": [-0.79, 0.79, 1.9, 3.2, 4.0], "optB88-vdW": [-0.54, 0.83, 1.5, 2.8, 3.7], "RPBE": [-0.45, 0.91, 0.6, 2.1, 3.1], "bonds_at_the_saddle": "H–H 1.08 Å", "log10_prefactor": 10.1}], "CO*": [{"step": "CO* → CO(g)", "values": "as above"}, {"step": "CO* → C* + O*", "rev-vdW-DF2": [0.62, 1.52, -4.0, -1.3, 0.7], "r²SCAN+rVV10": [0.91, 1.75, -6.4, -3.2, -1.0], "optB88-vdW": [0.46, 1.42, -3.0, -0.4, 1.4], "RPBE": [0.69, 1.74, -6.3, -3.1, -0.9], "bonds_at_the_saddle": "C–O 2.42 Å", "log10_prefactor": 12.1}]}, "the_precursor_alone": {"about": "One dose and purge of the precursor on the clean face at 400 °C, in rev-vdW-DF2's simulation.", "gases_given_off_less_taken_up_per_nm2": {"CO(g)": 8.9, "Ni(CO)4(g)": -2.2}, "left_on_each_nm2": {"Si*": 1.4}, "one_of_its_routes": "NiSi2(s) + Ni(CO)4(g) → 2 NiSi(s) + 4 CO(g)", "steps": [{"step": "Ni(CO)4(g) → Ni(CO)4*", "values": "as above"}, {"step": "Ni(CO)4* → Ni(CO)3* + CO*", "values": "as above"}, {"step": "Ni(CO)3* → Ni(CO)2* + CO*", "values": "as above"}, {"step": "Ni(CO)2* → Ni(CO)* + CO*", "values": "as above"}, {"step": "Ni(CO)* → Ni* + CO*", "values": "as above"}, {"step": "CO* → CO(g)", "times": "4", "values": "as above"}, {"step": "Ni* → Ni(s)", "values": "as above"}, {"step": "NiSi2(s) → NiSi(s) + Si*", "times": "2", "reaction_energy_eV": {"rev-vdW-DF2": 0.1, "r²SCAN+rVV10": 0.3, "optB88-vdW": -0.01, "RPBE": 0.04}}, {"step": "1/2 Ni(s) + Si* → 1/2 NiSi2(s)", "times": "2", "values": "as above"}]}, "by_thermodynamics": {"about": "Each reactant's most favourable overall reaction by itself or with the film, whatever its rate, among the calculated solids and this network's gases, by rev-vdW-DF2's free energy at 300 °C.", "Ni(CO)4": {"reaction": "7 NiSi2(s) + Ni(CO)4(g) → 8 NiSi(s) + 2 SiO2(s) + 4 SiC(s)", "electronic energy, and free energy at 200, 300 and 400 °C with each gas at 1 bar, in eV": {"rev-vdW-DF2": [-14.94, -12.99, -12.59, -12.2], "r²SCAN+rVV10": [-15.84, -13.89, -13.49, -13.09], "optB88-vdW": [-15.77, -13.82, -13.42, -13.03], "RPBE": [-11.51, -9.56, -9.16, -8.76]}, "agreement": "The functionals agree on the sign at 300 °C, where they differ by up to 4.33 eV, or 36% of its mean size."}, "SiH4": {"reaction": "SiH4(g) → Si(s) + 2 H2(g)", "electronic energy, and free energy at 200, 300 and 400 °C with each gas at 1 bar, in eV": {"rev-vdW-DF2": [-0.24, -0.74, -0.84, -0.94], "r²SCAN+rVV10": [-0.18, -0.69, -0.78, -0.88], "optB88-vdW": [-0.2, -0.7, -0.8, -0.9], "RPBE": [0.0, -0.51, -0.6, -0.7]}, "agreement": "The functionals agree on the sign at 300 °C, where they differ by up to 0.24 eV, or 32% of its mean size."}, "H2": "none"}, "decomposition_in_the_gas": {"method": "Single points in Gaussian bases in our DFT code, on PBE0-D3(BJ) structures, for the single steps that a search with the learned potential OrbMol-v2 found likeliest. Saddles have transition-state theory's rates, and bonds that break without one a ceiling, from rejoining at every collision. The rates are for 10 Pa of the vapour in 100 Pa of N2, and are forward ones alone, so less is lost where the products rejoin. Surfaces, chains and routes of several steps aren't counted, and can be far faster. Against 5 measured rates of silanes' and aluminium alkyls' eliminations at high pressure, the rates were off by a mean factor of 18.1 in ωB97M-V, 19.8 in PBE0-D3(BJ) and 86.0 in r²SCAN-D4. As free-energy barriers, in ωB97M-V, 8 differences between them of over 0.2 eV (0.68 on average) were 29% off, and 100% had the right sign. So ωB97M-V missed our pass mark (tenfold, with differences under 50% off and 85% right in sign). No transition metal's rate was checked, nor the slowing at low pressure. These rates aren't in the simulation.", "Ni(CO)4": {"fastest_at_400_°C": "Ni(CO)4 → Ni(CO)3 + CO", "doubts": ["Some of these results are doubtful; see the notes after them."], "log10 of a ceiling on the calculated channels' forward rate per second at 200, 300 and 400 °C": {"ωB97M-V": [4.4, 5.4, 6.0], "PBE0-D3(BJ)": [3.4, 4.7, 5.5], "r²SCAN-D4": [1.8, 3.6, 4.7], "ωB97M(2)": [0.3, 2.5, 3.9], "CCSD(T)": [2.6, 4.2, 5.1]}, "notes_on_the_results": {"doubts": ["ωB97M-V's energy of Ni(CO)4 → Ni(CO)3 + CO is 29 kJ/mol below CCSD(T)'s 131 (both electronic), so the main value is unsure."]}}, "SiH4": {"fastest_at_400_°C": "SiH4 → SiH2 + H2", "doubts": ["This molecule is one of the check's. At 837 °C and high pressure, ωB97M-V's rate for single molecules is 7.4 times too slow."], "log10 of the calculated channels' forward rate per second at 200, 300 and 400 °C": {"ωB97M-V": [-13.9, -9.4, -6.3], "PBE0-D3(BJ)": [-14.8, -10.2, -6.9], "r²SCAN-D4": [-15.2, -10.5, -7.2], "ωB97M(2)": [-14.9, -10.2, -7.0], "CCSD(T)": [-14.4, -9.8, -6.7]}}, "H2": {"fastest_at_400_°C": "H2 → 2 H", "log10 of a ceiling on the calculated channels' forward rate per second at 200, 300 and 400 °C": {"ωB97M-V": [-39.8, -31.6, -25.8], "PBE0-D3(BJ)": [-38.0, -30.1, -24.5], "r²SCAN-D4": [-39.4, -31.3, -25.6], "ωB97M(2)": [-39.8, -31.6, -25.8], "CCSD(T)": [-40.2, -31.9, -26.1]}}}}, "simulated_growth": {"about": "Simulated every 25 °C. Growth is the metal's atoms a nm² in the last cycle, and counts from 0.15. It's unlimited, as in chemical vapour deposition, if it's over 30 or if a dose of the precursor by itself still deposits over a quarter as much after 200 to 1,900 s of it, on the shared steps, which lack any traps or routes that this cycle's add. That deposit may then still be changing, by tenfold or more. What one reactant deposits otherwise is named at about that share, and etching is a net loss of the metal. Such rates assume an endless supply of gas. Self-limited growth needn't be saturated, since the cycle may clear the residues that stop a reactant by itself. A window is where growth is self-limited, the metal's share of the deposit is within 9 at.% of the film's, the precursor doesn't go on depositing with its residues, and no foreign solid is named. One is named only if it's favoured at the end of every dose (in unlimited growth, of the precursor's), among the elements and the incomplete set of compounds, nearly all binary, that were calculated. The face also has to hold over one atom a nm² of each of its foreign elements, even if only in whole ligands, so a solid may be favoured within a window too. Of several, the one that gains most for each of its atoms is named, though another may be more stable. All four functionals put every checked deposition from a halide, a carbonyl or RuO4 too far uphill, by about half of its enthalpy's mean size, so a lack of growth, or etching, may be false even where they agree.", "doubt": "Any metal from the precursor by itself grows at this compound face's rates, though it would soon cover the face, so such growth may be false. The precursor's carbon has no sink in the model's main runs, so any that stays shuts the face, and limits the growth by assumption. A lack of deposition by the precursor alone, or a window's upper end, is therefore no sign that it's stable. In the other limit, if its carbon can also become graphite with no barrier, which may be too easy, the precursor alone first goes on depositing at 275 °C in rev-vdW-DF2. Only bare C atoms and chains become graphite, so any other fragments can jam the face, and delay that by over 100 K. Near or below the simulated amounts of Ni*, DFT's layers rebuild the face or react, so their saturation is unsure, and a real face may go on reacting. Whether rev-vdW-DF2 has a window rests on which adsorbates are assumed to crowd each other.", "rev-vdW-DF2": {"outcomes": {"50 °C": "no growth of NiSi2", "75 to 150 °C": "no growth of NiSi2, with solid SiO2 favoured", "175 °C": "no growth of NiSi2", "200 to 275 °C": "self-limited growth, off the film's composition", "300 to 350 °C": "unlimited growth, off the film's composition", "375 to 650 °C": "unlimited growth"}, "°C": [100, 150, 200, 250, 300, 350, 400], "Ni in a cycle": [0, 0.1, 0.33, 0.99, 1.5, 1.8, 2.2], "Si in a cycle": [0, 0.021, 0.12, 0.53, 1.5, 2.2, 4.4], "Ni from the precursor alone, with no sink for its carbon": [0, 0, 0.03, 0.12, 0.6, 1.2, 2.0], "Ni from the precursor alone, if its residues can form solids, and its carbon graphite, with no barrier": [0, 0, 0.03, 0.12, 0.6, 1.2, 2.0], "still_changing_in_the_last_cycle": "200 °C", "earlier_cycles_that_did_grow_where_the_last_doesn't,_if_ten_or_more": {"175 °C": 38}, "C left in broken ligands by its first dose": [0, 0, 0, 0, 0, 0, 0], "at_175_°C_where_the_cycles_give_no_growth": {"left_on_each_nm2": {"Ni*": 12, "Ni(CO)*": 0.92, "H*": 0.49}, "most_limiting_step": "SiH4* → SiH3* + H*, in the dose and purge of SiH4. Its barrier on the bare face is 0.81 eV. Made ten times faster both ways, it raises the growth a few cycles later from 0.13 to 0.9, the most of 11 tried that pile up no residue. Over the last 20 of 200 more cycles the mean growth is 0.36 with that haste, and 0.14 without."}}, "r²SCAN+rVV10": {"outcomes": {"50 to 75 °C": "no growth of NiSi2", "100 to 175 °C": "no growth of NiSi2, with solid SiO2 favoured", "200 to 225 °C": "self-limited growth, off the film's composition, with solid SiO2 favoured", "250 to 325 °C": "self-limited growth, off the film's composition", "350 °C": "unlimited growth; a dose converts or removes nearly all of the main solid within reach, so the amounts may depend on that assumed depth", "375 to 650 °C": "unlimited growth"}, "°C": [100, 150, 200, 250, 300, 350, 400], "Ni in a cycle": [0, 0.0072, 0.32, 1.8, 3.5, 6.5, 8.1], "Si in a cycle": [0, 0.014, 0.19, 0.88, 3.4, 10, 16], "Ni from the precursor alone, with no sink for its carbon": [0, 0, 0.018, 0.082, 0.62, 2.0, 4.6], "Ni from the precursor alone, if its residues can form solids, and its carbon graphite, with no barrier": [0, 0, 0.018, 0.082, 0.62, 2.0, 4.6], "C left in broken ligands by its first dose": [0, 0, 0, 0, 0, 0, 0], "at_175_°C_where_the_cycles_give_no_growth": {"left_on_each_nm2": {"H*": 7.7, "Ni(CO)*": 4.8}, "most_limiting_step": "Ni(CO)* → Ni* + CO*, in the dose and purge of SiH4. Its barrier on the bare face is 1.49 eV. Made ten times faster both ways, it raises the growth a few cycles later from 0.062 to 0.38, the most of 9 tried that pile up no residue. Over the last 20 of 200 more cycles the mean growth is 0.15 with that haste, and 0.062 without. It makes a bare adatom, which real growth may not need."}}, "optB88-vdW": {"outcomes": {"50 to 100 °C": "no growth of NiSi2", "125 °C": "no growth of NiSi2, with solid SiO2 favoured", "150 to 175 °C": "no growth of NiSi2", "200 to 475 °C": "unlimited growth, off the film's composition", "500 to 650 °C": "unlimited growth"}, "°C": [100, 150, 200, 250, 300, 350, 400], "Ni in a cycle": [0.0076, 0.03, 0.21, 0.99, 2.8, 5.0, 5.8], "Si in a cycle": [0, 0.01, 0.069, 0.31, 1.1, 3.2, 5.8], "Ni from the precursor alone, with no sink for its carbon": [0, 0.0057, 0.063, 0.55, 1.7, 3.8, 5.4], "Ni from the precursor alone, if its residues can form solids, and its carbon graphite, with no barrier": [0, 0.0057, 0.063, 0.55, 1.7, 3.8, 5.4], "still_changing_in_the_last_cycle": "125 to 150 °C", "earlier_cycles_that_did_grow_where_the_last_doesn't,_if_ten_or_more": {"150 °C": 31, "175 °C": 27}, "C left in broken ligands by its first dose": [0, 0, 0, 0, 0, 0, 0], "at_175_°C_where_the_cycles_give_no_growth": {"left_on_each_nm2": {"Ni*": 16, "Ni(CO)*": 3.9, "H*": 0.68}, "most_limiting_step": "SiH4* → SiH3* + H*, in the dose and purge of SiH4. Its barrier on the bare face is 0.89 eV. Made ten times faster both ways, it raises the growth a few cycles later from 0.079 to 0.58, the most of 16 tried that pile up no residue. Over the last 20 of 200 more cycles the mean growth is 0.59 with that haste, and 0.079 without."}}, "RPBE": {"outcomes": {"50 to 650 °C": "no growth of NiSi2"}, "°C": [100, 150, 200, 250, 300, 350, 400], "Ni in a cycle": [0, 0, 0, 0, 0, 0, 0], "Si in a cycle": [0, 0, 0, 0, 0, 0, 0], "Ni from the precursor alone, with no sink for its carbon": [0, 0, 0, 0, 0, 0, 0], "Ni from the precursor alone, if its residues can form solids, and its carbon graphite, with no barrier": [0, 0, 0, 0, 0, 0, 0], "still_changing_in_the_last_cycle": "525 and 650 °C", "C left in broken ligands by its first dose": [0, 0, 0, 0, 0, 0, 0], "at_400_°C_where_the_cycles_give_no_growth": {"left_on_each_nm2": {"Si*": 1.5}, "most_limiting_step": "SiH4* → SiH3* + H*, in the dose and purge of SiH4. Its barrier on the bare face is 0.96 eV. Made ten times faster both ways, it raises the growth a few cycles later from 5.1e-07 to 5.5e-06, the most of 5 tried that pile up no residue. Over the last 20 of 200 more cycles the mean growth is 8.9e-06 with that haste, and 6.5e-07 without."}}, "rev-vdW-DF2, if every adsorbate crowds every other": {"50 to 75 °C": "no growth of NiSi2", "100 to 150 °C": "no growth of NiSi2, with solid SiO2 favoured", "175 to 200 °C": "no growth of NiSi2", "225 to 275 °C": "self-limited growth, off the film's composition", "300 °C": "self-limited growth", "325 to 650 °C": "no growth of NiSi2"}}, "one_simulated_cycle": {"about": "Cycle 100 of rev-vdW-DF2's simulation at 250 °C, on each nm². Only the largest amounts are given.", "doses": [{"dose": "Ni(CO)4", "gases_given_off_less_taken_up": {"CO(g)": 4.0, "Ni(CO)4(g)": -0.99, "H2(g)": 0.011}, "left_after_its_purge": {"Ni*": 0.38}, "change_in_solids": {"Ni2Si(s)": 0.74, "NiSi(s)": -0.32, "Ni3Si2(s)": -0.25}}, {"dose": "SiH4", "gases_given_off_less_taken_up": {"H2(g)": 1.0, "SiH4(g)": -0.53}, "left_after_its_purge": {"H*": 0.07}, "change_in_solids": {"NiSi(s)": 0.35, "Ni2Si(s)": -0.3, "Ni3Si2(s)": 0.27}}, {"dose": "H2", "gases_given_off_less_taken_up": {"H2(g)": 0.011}, "left_after_its_purge": {}, "change_in_solids": {}}]}, "simulated_window_up_to_400_°C": {"rev-vdW-DF2": "none", "r²SCAN+rVV10": "none", "optB88-vdW": "none", "RPBE": "none", "agreement": "No functional has one.", "rev-vdW-DF2, if every adsorbate crowds every other": "300 °C", "self-limited growth, without the window's other conditions": {"rev-vdW-DF2": "200 to 275 °C", "r²SCAN+rVV10": "200 to 325 °C", "optB88-vdW": "none", "RPBE": "none"}}}